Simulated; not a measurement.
{"formula": "Ca3Co4Sn4", "space_group": "I-43m", "property": "Mössbauer parameters", "of": {"nucleus": "119Sn"}, "method": {"name": "r²SCAN", "program": "dft", "known_error": "In our tests its isomer shifts missed 27 measured ones by 0.12 mm/s on average, and its splittings were typically a quarter off, and too large for tin(II)."}, "notes": ["The parameters are for atoms at rest. Velocities are for the γ ray of 23.87 keV. The splitting has the sign of eQVzz, for the excited level's tabulated quadrupole moment Q of −132 mb (Stone, IAEA, INDC(NDS)-0833, 2021).", "The hyperfine field rests on the calculated magnetic order, leaves out its orbital and dipolar parts, and isn't given as a value. At Sb in Pd₂MnSb it was 15% too large (Phys. Rev. C 13, OSTI 7362589).", "The isomer shift is against CaSnO₃ or SnO₂, from the density at the nucleus by a straight line that is fitted to the measured shifts of 27 sites. How well it ranks similar crystals hasn't been tested.", "Spin–orbit coupling is left out, which can move the gradients at and beside Sn. In our tests it moved some heavy elements' by next to nothing, and Bi's in Bi₂Se₃ by over half.", "The gradients are those of the magnetic state, whose order, uneven filling of the orbitals or slight distortion can give a site a gradient or an asymmetry that the structure's symmetry forbids.", "The remaining notes are on the crystal's structure and ground state.", "r²SCAN puts the magnetic metals Cr, Fe and Co too low in energy beside many of their compounds, so one that has been made can seem unstable, most of all where that element is among its competing phases.", "r²SCAN can give a metal moments that are too large, or that the real one lacks, and can choose the wrong order."], "structure": {"cell": {"a": 7.717}, "sites": [["Ca", "6b", 0, 0.5, 0.5], ["Co", "8c", 0.1166, 0.1166, 0.1166], ["Sn", "8c", 0.3014, 0.3014, 0.3014]], "relaxed_in": "r²SCAN", "starting_structure": "a calculated one from the Alexandria database"}, "values": {"sites": {"Sn": {"isomer_shift_mm_per_s": 1.82, "quadrupole_splitting_mm_per_s": 1.67, "Vzz_1e21_V_per_m2": -20.2, "asymmetry": 0, "Vzz_axis": "along ⟨111⟩ (towards a neighbouring Co)", "contact_hyperfine_field_T": null}}}, "ground_state": {"method": "r²SCAN", "program": "dft", "energy_above_hull_meV_per_atom": 160, "magnetic_order": "antiferromagnetic"}, "notes_on_the_results": {"notes": ["At Sn the calculation gives a contact hyperfine field of size 9.9 T.", "By Löwdin's projections, Sn's valence shell holds 1.46 s and 3.19 p electrons, of which the p orbital along the axis of Vzz holds 1.14 electrons, and the two across it 1.03 each on average. These counts move charge from anions to cations, so they compare only between sites with like neighbours, and to about 0.03 electron. In our tests an imbalance of under 0.2 electron followed the gradient poorly. In a few test crystals an s electron was worth about +3.6 mm/s of shift, and a p electron −0.4."]}, "run_times": {"this_property": ["r²SCAN single point with electric field gradients, 2 runs (22 atoms, spin-polarised): 43 s (256 k-points) and 80 s (500 k-points) on 16 vCPUs.", "r²SCAN single point (22 atoms, 256 k-points, spin-polarised): 74 s on 16 vCPUs (AMD EPYC).", "Together these used 53 vCPU-minutes."]}}